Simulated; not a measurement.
{"formula": "C12H24CuN10O8", "space_group": "P-1", "property": "band gap and magnetic moments under pressure", "method": {"name": "r²SCAN+rVV10, from cells of slightly less and more volume with the shape and atoms relaxed, at 0 K", "program": "dft", "known_error": "In our tests of r²SCAN on nine mostly stiff crystals without moments, the gap's dE/d ln V was on average 1.0 eV from the measured one and its dE/dP 7 meV per GPa, though a soft crystal's error per GPa can be many times that, and those tests say nothing of a magnet's slopes."}, "notes": ["Its molecules, chains or layers are only weakly bound to one another, so the modulus, and any slope per GPa, is rough.", "The remaining notes are on the crystal's structure and ground state.", "r²SCAN binds monovalent Cu in oxides too weakly against divalent Cu and the metal, by about 0.1 eV for each Cu atom in our test against measurement. So it makes Cu₂O unstable against CuO and Cu, though the real one is stable.", "Without a U, the gap in r²SCAN+rVV10 of a compound with moments on an open d shell can be several times too narrow.", "r²SCAN+rVV10 can choose the wrong magnetic order, or give one to a crystal that really has none."], "caution": "The crystal's structure or ground state is in some doubt; see the notes after the results.", "structure": {"cell": {"a": 6.673, "b": 8.021, "c": 9.621, "alpha": 83.65, "beta": 81.84, "gamma": 71.45}, "sites": [["Cu", "1a", 0, 0, 0], ["C", "2i", 0.1092, 0.9049, 0.7055], ["C", "2i", 0.1317, 0.6677, 0.8684], ["C", "2i", 0.1619, 0.7972, 0.5947], ["C", "2i", 0.184, 0.5515, 0.7637], ["C", "2i", 0.1985, 0.616, 0.6232], ["C", "2i", 0.2507, 0.4963, 0.5112], ["O", "2i", 0.2072, 0.1212, 0.9225], ["O", "2i", 0.2634, 0.7943, 0.1422], ["O", "2i", 0.3661, 0.319, 0.0346], ["O", "2i", 0.4792, 0.9459, 0.2839], ["N", "2i", 0.0925, 0.842, 0.8405], ["N", "2i", 0.2494, 0.5446, 0.3733], ["N", "2i", 0.3062, 0.3201, 0.533], ["N", "2i", 0.3058, 0.3945, 0.3108], ["N", "2i", 0.3391, 0.2611, 0.4057], ["H", "2i", 0.0796, 0.0461, 0.6878], ["H", "2i", 0.1209, 0.6209, 0.9782], ["H", "2i", 0.1769, 0.8533, 0.4875], ["H", "2i", 0.2104, 0.4126, 0.7923], ["H", "2i", 0.2387, 0.7098, 0.2195], ["H", "2i", 0.2632, 0.1892, 0.9809], ["H", "2i", 0.3258, 0.0696, 0.8503], ["H", "2i", 0.3291, 0.8643, 0.1878], ["H", "2i", 0.3591, 0.3465, 0.1328], ["H", "2i", 0.4262, 0.0551, 0.3351], ["H", "2i", 0.4427, 0.1494, 0.6511], ["H", "2i", 0.4883, 0.7053, 0.0117]], "relaxed_in": "r²SCAN+rVV10", "starting_structure": "a measured one from the Crystallography Open Database"}, "values": {"gap_slope_with_pressure_meV_per_GPa": -115, "gap_slope_with_log_volume_eV": 1.99, "least_direct_gap_slope_with_log_volume_eV": 2.0, "log_moment_slope_with_log_volume": null, "hydrostatic_bulk_modulus_GPa": 17.4}, "ground_state": {"method": "r²SCAN+rVV10", "program": "dft", "energy_above_hull_meV_per_atom": 197, "band_gap_eV": 1.97, "magnetic_order": "ferromagnetic", "kind_of_order_is_decided_in_this_method": false}, "notes_on_the_results": {"notes": ["With 2% less and more volume (steps of 0.02 in ln V), and the shape and atoms relaxed, in the same magnetic order, the pressure changes by +0.36 and −0.33 GPa, which is a bulk modulus of 17.4 GPa. Each 1% of volume changes a by 0.66%, b by 0.30% and c by 0.06%, and the angles too.", "The r²SCAN+rVV10 gap changes by −36 meV when squeezed and by +43 meV when stretched, so dE/d ln V is 1.99 eV and dE/dP is −114.5 meV per GPa.", "The gap stays direct, so the least direct gap has nearly the same slope.", "The moments are too weak for a slope, at 0.021 μB per atom. From the squeezed cell to the stretched one, the integral of the spin density's size is 0.021, 0.021 and 0.021 μB per atom.", "The remaining notes are on the crystal's structure and ground state.", "Its volume ends 6% smaller than in the measured structure from which it began. The calculation leaves out thermal and zero-point expansion.", "The magnetic order is undecided, since the lowest states are too close to rank with confidence."]}, "run_times": {"this_property": ["r²SCAN+rVV10 relaxation in a fixed cell, 11 runs (55 atoms, 90 k-points, spin-polarised): from 52 s (1 step) to 7.6 min (10 steps) on 16 vCPUs (Intel Xeon), summing to 40 min.", "r²SCAN+rVV10 single point with band energies, 3 runs (55 atoms, 90 k-points, spin-polarised): from 55 s (bands at 47 k-points) to 68 s (bands at 51 k-points) on 16 vCPUs, summing to 3.2 min.", "Together these used 12 vCPU-hours."]}}